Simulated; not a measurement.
{"formula": "Rh2NiGa", "space_group": "P4/mmm", "property": "optical response and colour of a metal", "method": {"name": "r²SCAN", "program": "dft", "known_error": "In our tests on 21 metals, its reflectance near 633 nm missed the measured one by 4 percentage points in the median, but by 19 to 28 in copper, TiN and AuAl₂, and in an earlier test by 38 in VN."}, "notes": ["The spectrum is that of independent particles, without local fields or spin–orbit coupling. The free electrons' damping isn't calculated, but taken as 0.1 eV. The transitions between bands are smeared by 0.1 eV, and their lifetimes, which would smooth peaks and dips, are left out.", "A reflectance is a flat surface's at normal incidence, and the colour is that of its mirror reflection in daylight. They and ε are means over polarisations. The film is free-standing and has that mean ε, and the sunlight is AM1.5G. The sphere is far smaller than the wavelength, and a value for a range is a mean over photon energy.", "These are the figures of the magnetic order that is given, and can change much with that order. The plasma energy and colour can be far off if the moments are false.", "The lowest plasmon is taken as the first energy at which ε₁ rises through zero with an ε₂ under 2, or under 5 if that zero is sharp. The strongest peak of energy loss can lie far higher. Over 8 eV ε₁ often grazes zero, so the plasmon can be many eV wide, and another zero could have counted. Its energy hasn't been tested against measurement.", "The remaining notes are on the crystal's structure and ground state.", "r²SCAN can give a metal moments that are too large, or that the real one lacks, and can choose the wrong order."], "caution": "The crystal's structure or ground state is in some doubt; see the notes after the results.", "values": {"unscreened_plasma_energy_of_free_electrons_eV": 4.38, "least_unscreened_plasma_energy_over_polarisations_eV": 4.14, "polarisation_of_plasmon_and_onset": "along c", "lowest_plasmon_eV": 16.54, "interband_onset_eV": null, "reflectance_percent": {"450 nm": 56, "550 nm": 59, "633 nm": 60, "650 nm": 60}, "permittivity_at_633_nm": {"ε1": -0.55, "ε2": 30}, "interband_ε2": {"0.5 eV": 41, "0.75 eV": 36, "1 eV": 35, "1.25 eV": 35, "1.5 eV": 28, "2 eV": 28, "3 eV": 15, "5 eV": 5.9}, "plasmonic_quality_−ε1/ε2_at_633_nm": 0.02, "colour_CIELAB": {"L*": 81, "a*": 0, "b*": 3, "C*": 3}, "sunlight_absorbed_by_an_opaque_piece_percent": 40, "daylight_through_a_10_nm_film_percent": 18, "width_of_hyperbolic_range_eV": 0.0, "absorption_of_a_small_sphere_in_water_um2_per_um3": {"400 to 700 nm": 13, "700 to 1350 nm": 4.4}, "mean_interband_ε2_from_800_to_2500_nm": 35}, "structure": {"cell": {"a": 4.177, "c": 2.975}, "sites": [["Rh", "2e", 0, 0.5, 0.5], ["Ni", "1a", 0, 0, 0], ["Ga", "1c", 0.5, 0.5, 0]], "relaxed_in": "r²SCAN", "starting_structure": "a calculated one from the Open Quantum Materials Database"}, "ground_state": {"method": "r²SCAN", "program": "dft", "energy_above_hull_meV_per_atom": 23, "magnetic_order": "ferromagnetic", "kind_of_order_is_decided_in_this_method": false}, "notes_on_the_results": {"notes": ["The free electrons' plasma energy is 4.38 eV (4.1 across c and 4.8 along c). The plasmon is given for light polarised along c, where the crystal conducts best. That polarisation's ε₁ first rises through zero at 1.07 eV, but with an ε₂ of 34 that is too damped to count as a plasmon. The lowest zero that is sharp, or has little loss, is the plasmon at 16.54 eV.", "Up to 8 eV, the mean ε₂ of the transitions between bands has a local peak of 6.7 at 6.6 eV. For light polarised along c, the ε₂ of the transitions between bands is already over 1 at 0.3 eV, the lowest energy that is looked at, so no onset is given. A clear window, in which it stays under 1 just above the plasmon, is looked for only where the plasmon lies under 5 eV.", "At 633 nm, by axis, ε is −2.4 + 28i across c and 3.2 + 32i along c.", "The absorption of a small sphere of it in water has no strong, clear peak between 0.5 and 5 eV, but rises to 77 μm² per μm³ by 5 eV. The sphere's plasmon needs ε₁ near −3.5 and a small ε₂.", "From 5.44 eV to 6.07 eV, ε₁ is negative for one polarisation and positive for another, and that is the widest of several such stretches. But to count as hyperbolic it has to be larger in size than ε₂ in both, and no such range is 0.05 eV wide. Within that stretch it comes nearest at 5.80 eV, where ε is −0.22 + 6.0i across c and 1.2 + 4.0i along c.", "The remaining notes are on the crystal's structure and ground state.", "The crystal lies 23 meV per atom above another structure of this formula, one from the Materials Project in space group Fm-3m.", "The magnetic order is undecided, since the lowest states are too close to rank with confidence."]}, "run_times": {"this_property": ["r²SCAN single point with independent-particle optics (4 atoms, 3,840 k-points, 960-point k-mesh for the optics, 68 bands, k·p interpolation between the k-points, spin-polarised): 1.8 min on 4 vCPUs (AMD EPYC)."]}}